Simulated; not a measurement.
{"formula": "HfNi2Zn", "space_group": "Fm-3m", "property": "orbital make-up of the electronic states", "method": {"name": "r²SCAN, with Löwdin's projections of the states", "program": "our DFT code", "known_error": "In our tests on 61 crystals, our DFT code and VASP agreed within 0.05 eV on a centre and 1 point on a share nine times in ten, but another choice of orbitals often changes a share by 10 to 60% of itself, and typically moves a centre by 0.1 eV, or by 0.3 for an early metal's d and 0.7 for a metal's p."}, "notes": ["Our DFT code projects the states on free atoms' orbitals, made orthogonal by Löwdin's method, and our own script averages over energy, so counts and shares are approximate.", "A shell's centre is the mean energy of the middle 80% of its filled states, over all its element's atoms, and its marks are the means around their 10% and 90% points. Its count includes its share of the bonds, so a formally empty shell has one too.", "In our tests against measurement (in arXiv:1505.05245 and arXiv:2007.11150), r²SCAN put the d states of Zn and Cd 1.6 to 3.2 eV too high.", "Energies are from the Fermi level, and states are counted down to −12 eV, or −17 for Hf 5d and Zn 3d. A shell may have gaps between its marks, so its centre is a mean and needn't be a level. Weight in a distant band can pull a mark far out, and the centre too.", "Densities of states are of both spins, and are converged to about 5%, except beside narrow peaks and in dips. Those at the Fermi level are averaged over about 0.1 eV, so beside a steep edge they take in its tail.", "The rest of the states lies in shells that aren't named, such as most elements' outer s, or in no orbital, as between the atoms. Most metals' empty p shells aren't projected on, so their neighbours' counts and shares take in part of that weight.", "These states are calculated without spin–orbit coupling, which would split Hf 5d."], "caution": "The crystal's structure or ground state is in some doubt; see the notes after the results.", "values": {"filled_shells": {"Hf 5d": {"electrons_per_atom": 3.4, "centre_eV": -2.87, "lower_mark_eV": -5.7, "upper_mark_eV": -0.6}, "Ni 3d": {"electrons_per_atom": 8.9, "centre_eV": -2.16, "lower_mark_eV": -3.3, "upper_mark_eV": -1.1}, "Zn 3d": {"electrons_per_atom": 9.9, "centre_eV": -7.22, "lower_mark_eV": -7.4, "upper_mark_eV": -6.9}}, "states_at_the_fermi_level_per_eV_per_atom": 0.58, "mean_states_per_eV_per_atom_in_ranges_from_the_fermi_level": {"−1.5 to 0 eV": 0.71, "−0.3 to 0 eV": 0.68, "0 to 0.3 eV": 0.56, "0 to 1.5 eV": 0.43}, "shares_at_the_fermi_level_percent": {"Ni 3d": 47, "Hf 5d": 31, "the rest": 22}, "states_at_the_fermi_level_per_eV_per_atom_of_its_element": {"Hf 5d": 0.71, "Ni 3d": 0.54, "Zn 3d": 0.011}}, "structure": {"cell": {"a": 6.009}, "sites": [["Hf", "4a", 0, 0, 0], ["Ni", "8c", 0.25, 0.25, 0.25], ["Zn", "4b", 0.5, 0.5, 0.5]], "relaxed_in": "r²SCAN", "starting_structure": "a calculated one from the Open Quantum Materials Database"}, "ground_state": {"method": "r²SCAN", "program": "our DFT code", "energy_above_hull_meV_per_atom": 18, "magnetic_order": "none"}, "notes_on_the_results": {"notes": ["Within 1.5 eV of the Fermi level the density of states, per eV and atom and averaged over about 0.1 eV, is highest (2.10) at the lower end of that range. Within 1.5 eV of the Fermi level it is lowest (0.16) at −0.80 eV.", "The remaining notes are on the crystal's structure and ground state.", "The crystal lies 18 meV per atom above another structure of this formula, one from OQMD in space group P6_3/mmc."]}, "run_times": {"this_property": ["Our DFT code, r²SCAN single point with density of states (4 atoms, 10×10×10 k-mesh, 19×19×19 k-mesh for the density of states): 14 s on 4 vCPUs (AMD EPYC)."]}}